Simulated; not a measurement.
{"formula": "NaLi3SiO4", "space_group": "I4_1/a", "property": "point defect", "of": {"defect": "Li on Na's site"}, "method": {"name": "r²SCAN supercell at one k-point, searched from several starting structures in PBEsol, corrected for its size, and set against HSE06's band edges", "program": "VASP 6.6.1, with our DFT code for the band edges and the permittivity, and pydefect 0.10.1 for the correction"}, "notes": ["Charges from +2 to −2 were calculated, in a supercell of 72 atoms whose images lie 9.9 Å apart. There, at one mean-value k-point, away from Γ, VASP relaxed 16 defect structures with PBEsol, and then, with r²SCAN, the best at each charge that the defect held. A relaxation stops, often at its first step in the second functional, once it is predicted to gain under 4 meV more in the first or 8 meV in the second, and that gain is counted. One that runs out of steps may have up to 50 meV left. The size correction (after Kumagai and Oba) uses a static permittivity of 7.4 to 8.1 by axis.", "O₂ is taken as no richer than at 1000 K and 1 bar, and all else is at 0 K.", "An electron that might trap itself beside it wasn't sought. Only the nearest neighbours are listed, so longer bonds may be left out. HSE06 often makes so wide a gap too narrow, by a few tenths of an eV or, in the widest, by over 2 eV, so levels may lie further from one edge or both than is given, and one just inside the true gap may be missed. The edges' error also passes into the formation energies of charged states, and of those with a shallow or localised carrier.", "The remaining notes are on the crystal's structure and ground state.", "The gap in r²SCAN is typically 20 to 30% too narrow, by our tests."], "caution": "Some of these results are doubtful; see the notes after them.", "values": {"host_band_gap_eV": 6.47, "stable_charges": [0], "transition_levels": [], "formation_energy_with_fermi_level_at_valence_band_top_eV": {"0": 0.3}, "formation_energy_with_fermi_level_in_mid_gap_eV": 0.3, "growth_for_these_energies": {"favours_the_defect": "most", "chemical_potentials_from_elements_at_0_K_eV": {"Li": -0.35, "Na": 0.0}, "in_equilibrium_with": ["solid Li₄SiO₄ from the Materials Project"]}, "opposite_growth": {"chemical_potentials_from_elements_at_0_K_eV": {"Li": -0.7, "Na": 0.0}, "in_equilibrium_with": ["solid Na₄SiO₄ from the Materials Project"], "adds_to_formation_energy_eV": 0.35}}, "structure": {"origin_choice": 2, "cell": {"a": 10.731, "c": 12.571}, "sites": [["Na", "16f", 0.2214, 0.0136, 0.4046], ["Li", "16f", 0.0003, 0.385, 0.3212], ["Li", "16f", 0.0201, 0.092, 0.056], ["Li", "16f", 0.03, 0.0895, 0.5632], ["Si", "16f", 0.0383, 0.0691, 0.8054], ["O", "16f", 0.0397, 0.3982, 0.9138], ["O", "16f", 0.0519, 0.4234, 0.7009], ["O", "16f", 0.0829, 0.4235, 0.1834], ["O", "16f", 0.0951, 0.4138, 0.453]], "relaxed_in": "r²SCAN", "starting_structure": "a measured one from the Crystallography Open Database"}, "ground_state": {"method": "r²SCAN", "program": "our DFT code", "energy_above_hull_meV_per_atom": 0, "magnetic_order": "none"}, "notes_on_the_results": {"notes": ["Aligned by the mean electrostatic potential, HSE06's valence-band top lies 0.82 eV below r²SCAN's, and its conduction-band bottom 0.20 eV above r²SCAN's, whose gap is 5.46 eV with the supercell's settings. Unless it is said below, a deep level stays put while those edges move, so its depth changes by that edge's shift.", "At a charge of 0, it has 4 O at 2.03 to 2.45 Å and 3 Li at 2.62 to 2.73 Å, where Na had 6 O at 2.41 to 2.74 Å and 3 Li at 2.82 to 2.93 Å (of which 2 O are now 2.91 to 3.14 Å away), and lies 0.6 Å off the site. At a charge of +1 the defect has the localised hole. It is shared by two O, which close from 2.66 to 2.43 Å and hold 47% and 42% of its orbital.", "The following capture's numbers are only for information, and aren't settled, since the energy of one of its two charges isn't. At a charge of +1 the defect can capture an electron from the conduction-band bottom, which frees 5.40 eV. The atoms then move, by 1.9 amu^½ Å in mass-weighted distance, and give 1.44 eV to phonons, so the emission peaks at 3.96 eV. Of that relaxation, 0.58 eV is the correction for the cell's size, mostly for the ions' polarisation beyond it. The motion and its forces are only those within the cell. By the forces that set off that motion, the phonons' mean energy is 75 meV, and so the Huang–Rhys factor is 19. That makes the band 0.77 eV wide at half its height in the cold, and 0.82 eV at 300 K. The two states' parabolas cross 2.7 eV up, which is the classical barrier to capture without light. Any error in HSE06's gap passes into these energies.", "A hole traps itself beside it by 1.07 eV, and in the perfect crystal by 0.95 eV, so the defect hardly binds it, and the energy and levels at a charge of +1 aren't counted.", "These numbers aren't settled, and are only for information. With the Fermi level at the valence-band top, the formation energy came out at 1.51 eV at a charge of +2 and −0.77 eV at +1. A localised carrier's energy is from an orbital of the distorted cell without it, and moves with its band edge from r²SCAN to HSE06. Counted from the valence-band top, the runs put the level (+1/0) at 1.07 eV."], "on_the_method": {"known_error": "This sort of defect wasn't checked systematically, but donors' levels deeper than 0.1 eV were 0.4 eV from measured ones on average, and anion vacancies' 0.6 eV; formation energies were 0.5 eV off for Schottky and Frenkel pairs, nearly all in halides, and a like calculation of neutral oxygen vacancies was 0.8 eV off."}}, "run_times": {"this_property": ["Our DFT code, r²SCAN single point (72 atoms, 16 k-points): 7 s on 16 vCPUs (AMD EPYC).", "Our DFT code, HSE06 single point with band energies (72 atoms, 2×2×2 k-mesh, bands at 2 k-points): 4.9 min on 16 vCPUs (AMD EPYC).", "Our DFT code, r²SCAN single point with band energies (72 atoms, 3×3×3 k-mesh, bands at 4 k-points): 11 s on 16 vCPUs (AMD EPYC).", "Our DFT code, r²SCAN DFPT Γ-point phonons, permittivity and Born charges with their ground state (72 atoms, 16 k-points, further k-points of its own for the field's response): 4.5 min on 16 vCPUs (AMD EPYC).", "pydefect, finite-size charge corrections, 22 runs: 2 to 4 s each on 4 vCPUs, summing to 65 s.", "Its runs, timed or not, include those on the perfect crystal, and any on an element, but not those behind its hull of competing phases."]}}